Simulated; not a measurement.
{"formula": "Sc5Mg2Pd2Ag", "space_group": "P4/mbm", "property": "electric field gradients and quadrupole couplings", "method": {"name": "r²SCAN", "program": "our DFT code", "known_error": "In our tests on 74 crystals, 83 quadrupole couplings of various elements lay typically 10% from the measured ones, and within 25% four times in five, though small ones can be far off."}, "notes": ["The gradients are for atoms at rest. Vzz is the tensor's principal value of largest size. A coupling is the size of eQVzz/h, for the isotope's tabulated quadrupole moment Q (Stone, IAEA, INDC(NDS)-0833, 2021). A site's number counts its element's sites in the structure's order.", "The gradient at Pd is what is left of large parts that cancel. In our repeats of gradients over 0.3 × 10²¹ V/m² that passed our other checks, our DFT code's and VASP's sizes differed by over a quarter at 3 of 36 sites of Pd and 12 of 55 of Pt."], "caution": "Some of these results are doubtful; see the notes after them.", "values": {"sites": {"Sc1": {"Vzz_1e21_V_per_m2": 3.78, "asymmetry": 0.53, "Vzz_axis": "at right angles to c", "isotope": "45Sc", "quadrupole_coupling_size_MHz": 20.1, "highest_NQR_line_MHz": 4.19}, "Sc2": {"Vzz_1e21_V_per_m2": 2.94, "asymmetry": 0.64, "Vzz_axis": "at right angles to c", "isotope": "45Sc", "quadrupole_coupling_size_MHz": 15.7, "highest_NQR_line_MHz": 3.21}, "Mg": {"Vzz_1e21_V_per_m2": -0.38, "asymmetry": 0.49, "isotope": "25Mg", "quadrupole_coupling_size_MHz": 1.84, "highest_NQR_line_MHz": 0.528}, "Pd": {"Vzz_1e21_V_per_m2": 9.72, "asymmetry": 0.83, "isotope": "105Pd", "quadrupole_coupling_size_MHz": 155, "highest_NQR_line_MHz": 42.2}, "Ag": {"Vzz_1e21_V_per_m2": 1.41, "asymmetry": 0.0}}}, "structure": {"cell": {"a": 11.257, "c": 3.413}, "sites": [["Sc", "2c", 0, 0.5, 0.5], ["Sc", "8j", 0.0694, 0.1988, 0.5], ["Mg", "4g", 0.1743, 0.6743, 0], ["Pd", "4g", 0.3686, 0.8686, 0], ["Ag", "2a", 0, 0, 0]], "relaxed_in": "r²SCAN", "starting_structure": "a calculated one from the Alexandria database"}, "ground_state": {"method": "r²SCAN", "program": "our DFT code", "energy_above_hull_meV_per_atom": 43, "magnetic_order": "none"}, "notes_on_the_results": {"notes": ["At Mg, Pd and Ag, a coarser mesh of k-points may change the gradient by up to a quarter, or by 0.04 × 10²¹ V/m² where it is small.", "Where the asymmetry is near 1, Vzz's sign and axis say little."]}, "run_times": {"this_property": ["Our DFT code, r²SCAN single point with electric field gradients, 2 runs (20 atoms): 22 s (256 k-points) and 31 s (416 k-points) on 16 vCPUs (Intel Xeon)."]}}